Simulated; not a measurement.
{"formula": "DyVO4", "space_group": "I4_1/amd", "property": "relaxed structure and ground state", "method": {"name": "rVV10", "program": "VASP 6.6.1", "in_general": "The crystal is relaxed with density functional theory in VASP, a plane-wave PAW code, using rVV10, a nonlocal van der Waals functional, with spin. DFT starts from a learned potential's guess (PET-MAD or PET-OMat) where that lies near the starting structure, and from the starting structure too where the guess goes far. A few collinear magnetic orders are tried wherever a moment survives, and the relaxation keeps the starting symmetry unless such an order lowers it. All this is at 0 K, for perfectly ordered crystals, without zero-point energy, spin–orbit coupling or a Hubbard U. VASP gives the energies, forces and stresses, and our own optimiser moves the atoms and the cell, with the stress corrected for the finite cutoff.", "caveats": ["Holding 4f in the core can leave false steps in formation energy against La and Lu, which keep it in the valence. We haven't measured them in rVV10. A frozen 4f shell overstates the lanthanides' contraction. In our r²SCAN tests against measured cells, insulators' volumes were typically 2% too large with Pr or Nd and 1 to 2% too small with Dy to Tm, against 0.5% too large with Y, La or Lu.", "Our PAW files hold the 4f electrons of Dy in the core, as those of a trivalent ion, so its 4f moments and levels are left out unless a method treats that shell by name."]}, "notes": ["Dy is calculated as trivalent, with its 4f electrons held in the core, so their moment and levels are left out.", "Holding 4f in the core can leave false steps in formation energy against La and Lu, which keep it in the valence. We haven't measured them in rVV10. A frozen 4f shell overstates the lanthanides' contraction. In our r²SCAN tests against measured cells, insulators' volumes were typically 2% too large with Pr or Nd and 1 to 2% too small with Dy to Tm, against 0.5% too large with Y, La or Lu."], "values": {"volume_Å3_per_atom": 13.69, "density_g_per_cm3": 5.61, "formation_energy_eV_per_atom": -3.232, "band_gap_eV": 2.79, "least_direct_gap_eV": 2.79, "magnetic_order_without_4f_moments": "none"}, "structure": {"origin_choice": 2, "cell": {"a": 7.19, "c": 6.353}, "sites": [["Dy", "4a", 0, 0.75, 0.125], ["V", "4b", 0, 0.25, 0.375], ["O", "16h", 0, 0.0651, 0.2011]], "relaxed_in": "rVV10", "starting_structure": "a measured one from the Crystallography Open Database", "before_relaxation": {"space_group": "I4_1/amd", "origin_choice": 2, "cell": {"a": 7.143, "c": 6.313}, "sites": [["Dy", "4a", 0, 0.75, 0.125], ["V", "4b", 0, 0.25, 0.375], ["O", "16h", 0, 0.065, 0.199]]}}, "measured": ["Measured at an unlisted temperature: a = 7.143 Å and c = 6.313 Å (Fuess and Kallel, Journal of Solid State Chemistry 5, 11, 1972; COD 1526060). The relaxed volume is 2.0% larger. In the measured cell, the relaxed fractional coordinates put every atom within 0.02 Å of its measured place."], "notes_on_the_results": {"notes": ["Relaxed DyVO₄: space group I4_1/amd, 12 atoms in the primitive cell, 13.69 Å³ per atom, 5.61 g/cm³", "Neighbours: Dy has 8 O (4 at 2.32 and 4 at 2.46 Å) [distorted DyO₈ triangular dodecahedron]. V has 4 O at 1.73 Å [VO₄ tetrahedron, angles 101 to 114°]. O has 1 V at 1.73 Å and 2 Dy at 2.32 and 2.46 Å. The shortest Dy–V distance is 3.18 Å, Dy–Dy 3.93 Å and V–V 3.93 Å.", "Formation energy: −3.232 eV per atom, from hcp Dy (space group P6_3/mmc), bcc V (space group Im-3m) and O₂ molecules.", "Magnetism: no moments survive from a start with parallel spins. Dy's 4f moment is left out, since its 4f electrons are held in the core.", "Band gap (rVV10): 2.79 eV, direct, at Γ."]}, "run_times": {"this_calculation": ["VASP, rVV10 single point, 2 runs (12 atoms): 49 s (3×3×3 k-mesh, spin-polarised, light settings) and 2.6 min (5×5×5 k-mesh) on 16 vCPUs.", "The learned potential PET-OMat, finite-difference Hessian to precondition DFT's relaxation (12 atoms): 12 s on 4 vCPUs (AMD EPYC).", "VASP, rVV10 relaxation (12 atoms, 3×3×3 k-mesh, 3 steps): 96 s on 16 vCPUs (AMD EPYC).", "VASP, rVV10 single point with band energies (12 atoms, 4×4×4 k-mesh, bands at 79 k-points): 96 s on 16 vCPUs (AMD EPYC).", "Together these used 1.8 vCPU-hours."]}}